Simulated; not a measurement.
{"series": "Pd through sheets with two chalcogen vacancies, one in each face and as close as they can be", "what_changes": "the sheet", "about": "These values are gathered from the members' own records, and the series may have further members that aren't given here. A pair of members is compared in the methods that have both. The methods disagree on it if two put it in opposite orders, each by more than any stated margin, and it's otherwise too close to tell if one is within that margin. Signs are counted likewise. A percentage is null where the mean size is within the margin. Agreement between methods doesn't show that they're right.", "quantities": [{"quantity": "the barrier for one neutral atom to pass through, from where it lands on the upper face (0 where it falls into the opening; a low one can hide a deep trap, as it leaves out the energy to get away), in eV", "methods_and_checks": ["Plane-wave PAW DFT in our DFT code, on a neutral, free-standing sheet. r²SCAN+rVV10 (in TaS₂ and NbS₂, rev-vdW-DF2) relaxed the minima and paths, which the learned potential PET-MAD-S 1.6 proposed, and the other functionals are single points at its structures. The barriers are unchecked, as we found no measured one for a metal's passage through a known opening. Against related measurements, mostly on supported sheets or bulk crystals, r²SCAN+rVV10 missed two of our marks. Taking a top under the free atom's energy plus 0.3 eV as passable, it gave 4 of 5 reported outcomes (3 of them inferred with DFT's help), but not the only one that was blocked, Au at bilayer silica. For K on graphene it gave a binding 46% (0.46 eV) stronger, and a height just over 7% lower, than those on graphite, against marks of 25% and 7%. It met our marks on 6 bond lengths in graphene's holes (1.2% off on average; 4 are EXAFS fits of N-doped carbon powders) and on adatoms' sites and magnetism (5 of 6 right, but not Co's site). The search can miss a lower path or minimum. A second one, with other random starts and twice the effort, moved 5 of 58 random cases' barriers by over 0.1 eV: one down by 0.4 eV (53%), and four up by 8 to 14%. Another learned potential led DFT to a barrier over 0.1 eV lower in 2 of 27 (by 4 to 5%), and to such a deeper minimum in 1 of 28 (by 7% of its binding). Cells about twice as large moved 10 barriers by 0.05 eV on average (1.5% of their mean, but 45% of the smallest), and their binding energies by up to 7%, though the cases that depend most on the k-mesh weren't among them. In 4 cases VASP, on the same structures, differed by up to 0.02 eV in the barrier (at most 8%) and up to 0.13 eV in the binding energy (29% of that one)."], "members": [{"member": "monolayer 1H-MoSe₂", "r²SCAN+rVV10": 2.56, "HSE06+rVV10": 2.55, "rev-vdW-DF2": 2.5, "RPBE": 2.83}, {"member": "monolayer 1H-MoS₂", "r²SCAN+rVV10": 3.83, "HSE06+rVV10": 3.83, "rev-vdW-DF2": 3.73, "RPBE": 4.16}, {"member": "monolayer 1H-MoTe₂", "note": "In r²SCAN+rVV10 the opening holds the atom 1.4 eV more tightly than the perfect sheet does, so getting away costs more than passing.", "r²SCAN+rVV10": 1.11, "HSE06+rVV10": 0.93, "rev-vdW-DF2": 1.28, "RPBE": 1.31}, {"member": "monolayer 1H-NbS₂", "rev-vdW-DF2": 1.36, "r²SCAN+rVV10": 1.44, "RPBE": 1.59}, {"member": "monolayer 1H-TaS₂", "note": "In rev-vdW-DF2 the opening holds the atom 1.6 eV more tightly than the perfect sheet does, so getting away costs more than passing.", "rev-vdW-DF2": 1.25, "r²SCAN+rVV10": 1.27, "RPBE": 1.48}, {"member": "monolayer 1H-WSe₂", "r²SCAN+rVV10": 2.96, "HSE06+rVV10": 3.1, "rev-vdW-DF2": 2.93, "RPBE": 3.12}, {"member": "monolayer 1T-HfSe₂", "note": "In r²SCAN+rVV10 the opening holds the atom 1.9 eV more tightly than the perfect sheet does, so getting away costs more than passing. ", "r²SCAN+rVV10": 0.96, "HSE06+rVV10": 0.97, "rev-vdW-DF2": 0.9, "RPBE": 1.09}, {"member": "monolayer 1T-HfS₂", "note": "In r²SCAN+rVV10 the opening holds the atom 1.7 eV more tightly than the perfect sheet does, so getting away costs more than passing.", "r²SCAN+rVV10": 1.38, "HSE06+rVV10": 1.41, "rev-vdW-DF2": 1.31, "RPBE": 1.55}, {"member": "monolayer 1T-PtSe₂", "note": "In r²SCAN+rVV10 the opening holds the atom 2.1 eV more tightly than the perfect sheet does, so getting away costs more than passing.", "r²SCAN+rVV10": 1.84, "HSE06+rVV10": 1.99, "rev-vdW-DF2": 1.84, "RPBE": 2.01}, {"member": "monolayer 1T-PtS₂", "r²SCAN+rVV10": 2.33, "HSE06+rVV10": 2.56, "rev-vdW-DF2": 2.17, "RPBE": 2.24}, {"member": "monolayer 1T-SnS₂", "r²SCAN+rVV10": 1.56, "HSE06+rVV10": 1.62, "rev-vdW-DF2": 1.42, "RPBE": 1.39}, {"member": "monolayer 1T-ZrS₂", "r²SCAN+rVV10": 1.11, "HSE06+rVV10": 1.06, "rev-vdW-DF2": 1.01, "RPBE": 1.19}]}, {"quantity": "the atom's binding energy in the deepest minimum that was found at the opening with the sheet's atoms in their places, from the free atom (positive where it binds), in eV", "methods_and_checks": ["Plane-wave PAW DFT in our DFT code, on a neutral, free-standing sheet. r²SCAN+rVV10 (in TaS₂ and NbS₂, rev-vdW-DF2) relaxed the minima and paths, which the learned potential PET-MAD-S 1.6 proposed, and the other functionals are single points at its structures. The barriers are unchecked, as we found no measured one for a metal's passage through a known opening. Against related measurements, mostly on supported sheets or bulk crystals, r²SCAN+rVV10 missed two of our marks. Taking a top under the free atom's energy plus 0.3 eV as passable, it gave 4 of 5 reported outcomes (3 of them inferred with DFT's help), but not the only one that was blocked, Au at bilayer silica. For K on graphene it gave a binding 46% (0.46 eV) stronger, and a height just over 7% lower, than those on graphite, against marks of 25% and 7%. It met our marks on 6 bond lengths in graphene's holes (1.2% off on average; 4 are EXAFS fits of N-doped carbon powders) and on adatoms' sites and magnetism (5 of 6 right, but not Co's site). The search can miss a lower path or minimum. A second one, with other random starts and twice the effort, moved 5 of 58 random cases' barriers by over 0.1 eV: one down by 0.4 eV (53%), and four up by 8 to 14%. Another learned potential led DFT to a barrier over 0.1 eV lower in 2 of 27 (by 4 to 5%), and to such a deeper minimum in 1 of 28 (by 7% of its binding). Cells about twice as large moved 10 barriers by 0.05 eV on average (1.5% of their mean, but 45% of the smallest), and their binding energies by up to 7%, though the cases that depend most on the k-mesh weren't among them. In 4 cases VASP, on the same structures, differed by up to 0.02 eV in the barrier (at most 8%) and up to 0.13 eV in the binding energy (29% of that one)."], "members": [{"member": "monolayer 1H-MoSe₂", "r²SCAN+rVV10": 4.28, "HSE06+rVV10": 3.88, "rev-vdW-DF2": 3.94, "RPBE": 3.03}, {"member": "monolayer 1H-MoS₂", "r²SCAN+rVV10": 4.32, "HSE06+rVV10": 3.93, "rev-vdW-DF2": 3.98, "RPBE": 3.05}, {"member": "monolayer 1H-MoTe₂", "r²SCAN+rVV10": 4.27, "HSE06+rVV10": 3.87, "rev-vdW-DF2": 3.96, "RPBE": 3.08}, {"member": "monolayer 1H-NbS₂", "rev-vdW-DF2": 4.56, "r²SCAN+rVV10": 4.85, "RPBE": 3.55}, {"member": "monolayer 1H-TaS₂", "rev-vdW-DF2": 4.78, "r²SCAN+rVV10": 5.18, "RPBE": 3.73}, {"member": "monolayer 1H-WSe₂", "r²SCAN+rVV10": 4.31, "HSE06+rVV10": 3.93, "rev-vdW-DF2": 3.95, "RPBE": 3.04}, {"member": "monolayer 1T-HfSe₂", "r²SCAN+rVV10": 5.53, "HSE06+rVV10": 4.95, "rev-vdW-DF2": 5.1, "RPBE": 4.18}, {"member": "monolayer 1T-HfS₂", "r²SCAN+rVV10": 5.39, "HSE06+rVV10": 4.84, "rev-vdW-DF2": 4.98, "RPBE": 4.05}, {"member": "monolayer 1T-PtSe₂", "r²SCAN+rVV10": 4.83, "HSE06+rVV10": 4.28, "rev-vdW-DF2": 4.26, "RPBE": 3.29}, {"member": "monolayer 1T-PtS₂", "r²SCAN+rVV10": 4.69, "HSE06+rVV10": 4.21, "rev-vdW-DF2": 4.11, "RPBE": 3.15}, {"member": "monolayer 1T-SnS₂", "r²SCAN+rVV10": 4.85, "HSE06+rVV10": 4.37, "rev-vdW-DF2": 4.29, "RPBE": 3.32}, {"member": "monolayer 1T-ZrS₂", "r²SCAN+rVV10": 4.89, "HSE06+rVV10": 4.4, "rev-vdW-DF2": 4.45, "RPBE": 3.5}]}]}